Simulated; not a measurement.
{"formula": "MnGeTe4", "space_group": "P2/m", "property": "one free layer's structure and bands, and the energy to peel it off the crystal", "method": {"name": "r²SCAN+rVV10", "program": "dft", "known_error": "Layers with moments or a Hubbard U are all but untested against measurement, and in our tests of r²SCAN+rVV10 on others its exfoliation energies lay within the wide scatter of measurements for three crystals and 35% under the one measurement for a fourth, and of gapless layers only graphene has been compared, whose work function it put 0.3 eV too low."}, "notes": ["Energies are for each Å² that the layer has in the crystal.", "The layer's values leave out spin–orbit coupling.", "The free layer keeps the order of spins that it has within the crystal, and no other was tried.", "r²SCAN can give a metal moments that the real one lacks, so the layer's may be false, and so may the bands that it has with them.", "The shortest contact between the crystal's layers is Te–Te.", "The layer was relaxed with about 14 Å of vacuum between its images, keeping its symmetry, and wasn't tested for distortions or unstable vibrations. Its cell is converged to about 0.3% by its stress, with any steps made between relaxations in fixed cells.", "The space group and the ground state are the bulk crystal's, as are the sizes of the errors in the later notes, though their warnings about the method hold for the layer too.", "The remaining notes are on the crystal's structure and ground state.", "r²SCAN+rVV10 can give a metal moments that are too large, or that the real one lacks, and can choose the wrong order."], "caution": "Some of these results are doubtful; see the notes after them.", "structure": {"free_layer": {"layer_group_in_its_standard_setting": "p2/m11", "cell": {"a": 3.713, "b": 6.82, "gamma": 90.0}, "columns": ["element", "x", "y", "height_Å", "moment_within_its_sphere_μB"], "atoms": [["Mn", 0.0, 0.0, 0.0, 3.3], ["Ge", 0.5, 0.5, 0.0, 0.01], ["Te", 0.0, 0.69, -1.629, -0.08], ["Te", 0.5, 0.1599, -1.6, -0.14], ["Te", 0.5, 0.8401, 1.6, -0.14], ["Te", 0.0, 0.31, 1.629, -0.08]], "relaxed_in": "r²SCAN+rVV10"}, "bulk_crystal": {"cell": {"a": 6.693, "b": 3.784, "c": 6.915, "beta": 110.08}, "sites": [["Mn", "1a", 0, 0, 0], ["Ge", "1f", 0, 0.5, 0.5], ["Te", "2m", 0.2554, 0, 0.7732], ["Te", "2n", 0.25, 0.5, 0.2438]], "relaxed_in": "r²SCAN+rVV10", "starting_structure": "a calculated one from the Alexandria database"}}, "values": {"exfoliation_energy_meV_per_Å2": 21.0, "exfoliation_energy_meV_per_atom": 91, "exfoliation_energy_from_a_better_stacking_meV_per_Å2": 22.3, "layer_band_gap_eV": 0.0, "layer_states_at_fermi_level_per_eV_per_atom": 0.38, "layer_work_function_eV": 5.06, "layer_magnetic_order": "ferromagnetic", "layer_net_moment_μB_per_formula_unit": 2.67, "layer_thickness_between_outermost_nuclei_Å": 3.26, "layer_strain_when_freed_percent": {"least": -1.9, "greatest": -1.4}, "layer_spacing_in_the_crystal_Å": 6.29, "shortest_contact_between_layers_Å": 3.68}, "ground_state": {"method": "r²SCAN+rVV10", "program": "dft", "energy_above_hull_meV_per_atom": 66, "magnetic_order": "ferromagnetic"}, "notes_on_the_results": {"notes": ["By an estimate from runs of rigid layers, the crystal would gain 1.4 meV/Å² by sliding its layers to another stacking."]}, "run_times": {"this_property": ["r²SCAN+rVV10 single point, 11 runs (6 atoms, spin-polarised): from 19 s (120 k-points, cell with vacuum) to 2.2 min (1,320 k-points) on 16 vCPUs (Intel Xeon), summing to 13 min.", "r²SCAN+rVV10 relaxation in a fixed cell, 4 runs (6 atoms, 120 k-points, spin-polarised, cell with vacuum, 4 steps): 19 to 52 s each on 16 vCPUs (Intel Xeon), summing to 2.4 min.", "r²SCAN+rVV10 single point with band energies (6 atoms, 120 k-points, bands at 176 k-points, spin-polarised, cell with vacuum): 52 s on 16 vCPUs (Intel Xeon).", "Together these used 4.4 vCPU-hours."]}}